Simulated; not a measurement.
{"formula": "RaSr2Po3", "space_group": "P-3m1", "property": "spin–orbit splittings at the band edges", "method": {"name": "r²SCAN with spin–orbit coupling", "program": "dft", "known_error": "In our tests on 11 semiconductors with no atom heavier than tellurium, r²SCAN's split-off energies were typically 5% under the measured ones (in Carrier and Wei, arXiv:cond-mat/0403409), while its gaps are usually too narrow, and its spin splittings have had only one test against measurement (Sakano et al., arXiv:1205.3005)."}, "notes": ["The bands, and so the gap, were made self-consistent with spin–orbit coupling, with no atom moved.", "The crystal has an inversion, which with time reversal keeps every level twofold, so no band's spins are split.", "The remaining notes are on the crystal's structure and ground state.", "Nearly all the compounds of Po and Ra from which the hull is built are copies of like elements' compounds, so a missing competing phase is likelier than usual.", "Without spin–orbit coupling, the gap in r²SCAN+rVV10 of a compound of Pb, Bi or Po can be far wider than the real one, as it is in PbTe and Bi₂Te₃.", "With spin–orbit coupling a gap in r²SCAN+rVV10 is usually too narrow, so it needn't be nearer the real one than the gap without."], "structure": {"cell": {"a": 4.938, "c": 12.134}, "sites": [["Ra", "1a", 0, 0, 0], ["Sr", "2d", "1/3", "2/3", 0.3418], ["Po", "1b", 0, 0, 0.5], ["Po", "2d", "1/3", "2/3", 0.8156]], "relaxed_in": "r²SCAN+rVV10", "starting_structure": "a guess, made by putting other elements into another crystal's structure, with its cell estimated from like compounds, by learned potentials and a fit to DFT's volumes"}, "values": {"r²SCAN_gap_without_the_coupling_eV": 1.91, "r²SCAN_gap_with_the_coupling_eV": 1.18, "valence_top_at": "Γ", "conduction_bottom_at": "M", "valence_spin_splitting_meV": 0, "valence_spin_splitting_coefficient_α_eV_Å": 0, "conduction_spin_splitting_meV": 0, "conduction_spin_splitting_coefficient_α_eV_Å": 0}, "ground_state": {"method": "r²SCAN+rVV10", "program": "dft", "energy_above_hull_meV_per_atom": 13, "magnetic_order": "none"}, "notes_on_the_results": {"notes": ["Without the coupling, the valence edge at Γ has three levels within 42 meV. With it, the second pair of levels there lies 34 meV lower than the first, and the third 982 meV lower. The closest fit to one threefold level has a split-off energy of 964 meV. That doesn't count as a value, since without the coupling another level lies 795 meV lower, and the coupling here may be strong enough to mingle the two.", "Without the coupling, the conduction edge isn't a threefold level that lies clear of the other bands, so it gets no split-off energy."]}, "run_times": {"this_property": ["r²SCAN single point, 2 runs (6 atoms): 6 s (50 k-points) and 10 s (144 k-points) on 4 vCPUs (Intel Xeon).", "r²SCAN single point with band energies, 2 runs (6 atoms, 50 k-points): 9 s (bands at 20 k-points) and 16 s (bands at 51 k-points) on 4 vCPUs (Intel Xeon).", "r²SCAN+SOC single point with band energies (6 atoms, 50 k-points, with a search for the band edges over many further k-points): 64 s on 16 vCPUs (AMD EPYC).", "Together these used 20 vCPU-minutes."]}}